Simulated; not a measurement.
{"formula": "W3MoS8", "space_group": "P-6m2", "property": "core-level shift in X-ray photoemission", "of": {"line": "W 4f", "reference": "tungsten, in space group 229"}, "method": {"name": "r²SCAN without spin–orbit coupling, with a core electron taken out of one atom in a supercell of 108 atoms, and the valence electrons relaxed (ΔSCF). Our own script subtracts the reference crystal's result", "program": "VASP 6.6.1, with our DFT code and pydefect 0.10.1 for a charged supercell's images", "known_error": "In our tests on 31 lines of mostly covalent crystals with a gap and no oxygen or halogen, it missed the measured shifts by 0.3 eV on average, usually too high, and by about 0.9 in diamond, AlN and ZnS, while in ionic oxides most shifts were about 1 eV too high."}, "notes": ["The hole leaves the supercell charged. The screening part includes a correction of −0.07 eV for its periodic images, with the electrons' permittivity of 5.5 to 13.6 that our DFT code gives in r²SCAN.", "Counted from the valence band's top, as the known error's measurements of such crystals are too, a shift tells as much of that top as of the atom's charge. Counted from the Fermi level, as most spectra are, the line would lie higher by up to that top's real distance from the conduction band. The top is r²SCAN's, whose error differs between kinds of state, so a small shift between two crystals with unlike tops may be the functional's.", "The sites of W are numbered as the structure lists them, and a value without a site is the mean over its atoms.", "A positive shift is a higher binding energy than the reference's. The initial-state part is from the level's depth in the ground state, and the screening part is positive where the hole is screened less well than in the reference. Satellites, vibrations and surfaces are left out.", "The level's depth is from the crystal's own cell, and the screening part from two runs of the supercell with the same settings, with the hole and without. There the hole's atom is a species of its own, and the others may have softer PAW files.", "The reference was calculated at its measured structure."], "caution": "The crystal's structure or ground state is in some doubt; see the notes after the results.", "structure": {"cell": {"a": 3.171, "c": 24.954}, "sites": [["W", "1a", 0, 0, 0], ["W", "2h", "1/3", "2/3", 0.2503], ["Mo", "1b", 0, 0, 0.5], ["S", "2g", 0, 0, 0.1877], ["S", "2g", 0, 0, 0.3129], ["S", "2h", "1/3", "2/3", 0.0626], ["S", "2h", "1/3", "2/3", 0.4376]], "relaxed_in": "r²SCAN+rVV10", "starting_structure": "an ordered model of a disordered alloy, made by putting other elements into a structure from the Materials Project or the Crystallography Open Database and relaxing it with the learned potential PET-OMat"}, "values": {"binding_energy_from_the_valence_band_top_eV": 32.24, "binding_energy_shift_eV": 0.84, "initial_state_part_eV": 0.58, "screening_part_eV": 0.26, "binding_energy_from_the_valence_band_top_by_site_eV": {"W1": 32.24, "W2": 32.24}, "binding_energy_shift_by_site_eV": {"W1": 0.84, "W2": 0.84}, "initial_state_part_by_site_eV": {"W1": 0.58, "W2": 0.58}, "screening_part_by_site_eV": {"W1": 0.27, "W2": 0.26}, "counted_from": "the valence band's top", "reference_counted_from": "the Fermi level"}, "ground_state": {"method": "r²SCAN+rVV10", "program": "our DFT code", "energy_above_hull_meV_per_atom": 0, "magnetic_order": "none"}, "notes_on_the_results": {"notes": ["The remaining notes are on the crystal's structure and ground state.", "At its size, the gap in r²SCAN+rVV10 is typically 20 to 40% too narrow, by our tests, and can be under half the real one."]}, "run_times": {"this_property": ["Our DFT code, r²SCAN DFPT permittivity and Born charges with their ground state (12 atoms, 242 k-points, 242-point k-mesh for the density and further k-points of its own for the field's response): 30 s on 16 vCPUs (AMD EPYC).", "pydefect, image-charge correction: 2 s on 4 vCPUs (AMD EPYC).", "Its runs, timed or not, include those on its reference."]}}